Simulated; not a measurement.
{"formula": "CrP4O12", "space_group": "C2/c", "property": "electronic permittivity and Born charges", "method": {"name": "HSE06 perturbation theory, with the ions held, on the structure from r²SCAN+U (U = 1 eV on Cr), in its magnetic order", "program": "dft", "known_error": "In our tests of HSE06 on 15 magnetic insulators, beside four in which it gave no value or didn't finish, the electronic permittivity was typically 6% from the measured one, and no crystal's mean error was much over 10%, except in two compounds of Eu, whose values were 20 and 51% too high."}, "notes": ["The indices and the reflectance, at normal incidence, hold well below the gap and above the vibrations, and the polarisability is by Clausius and Mossotti's relation. A single permittivity is a mean over directions, and the single index and the reflectance follow from the mean electronic permittivity. The principal indices are listed lowest first, and the birefringence is their spread.", "Tensors have x along a and y in the plane of a and b, and a Born tensor is that of the atom at its site's listed position, with a row for each direction of the field. An element's sites are numbered in the structure's order.", "The structure's stability wasn't tested in HSE06.", "The remaining notes are on the crystal's structure and ground state.", "r²SCAN+U can choose the wrong magnetic order, or give one to a crystal that really has none."], "caution": "Some of these results are doubtful; see the notes after them.", "values": {"electronic_permittivity": 4.37, "refractive_index": 2.09, "principal_refractive_indices": [1.681, 2.044, 2.469], "birefringence": 0.788, "reflectance_below_the_gap": 0.124, "electronic_polarisability_Å3_per_formula_unit": 27.3, "electronic_permittivity_tensor": [[3.04, 0, -0.49], [0, 6.1, 0], [-0.49, 0, 3.97]], "born_charges_e": [{"site": "Cr", "mean": 3.57, "tensor": [[3.42, 0, -0.19], [0, 2.69, 0], [-0.43, 0, 4.61]]}, {"site": "P1", "mean": 1.89, "tensor": [[3.72, 2.62, 1.37], [4.21, 1.67, 4.95], [0.39, -1.65, 0.27]]}, {"site": "P2", "mean": 5.33, "tensor": [[4.43, 0.71, 0.78], [2.78, 7.35, -0.81], [-1.75, -0.92, 4.23]]}, {"site": "O1", "mean": -0.5, "tensor": [[-0.87, 0, -0.09], [0, -0.73, 0], [-0.77, 0, 0.09]]}, {"site": "O2", "mean": -2.04, "tensor": [[-3.21, 0, 0.6], [0, -1.59, 0], [1.7, 0, -1.3]]}, {"site": "O3", "mean": -0.7, "tensor": [[-1.18, 0.54, -0.7], [1.2, -0.73, 2.14], [0.21, -0.63, -0.18]]}, {"site": "O4", "mean": -2.63, "tensor": [[-1.17, 0.66, -0.07], [2.03, -5.74, -0.77], [0.32, -0.36, -0.99]]}, {"site": "O5", "mean": -0.26, "tensor": [[-1.36, -1.77, 0], [0.14, 1.14, -1.4], [0.3, 1.3, -0.55]]}, {"site": "O6", "mean": -2.05, "tensor": [[-1.07, -0.36, -0.23], [-0.69, -1.76, 3.3], [0.4, 0.96, -3.33]]}, {"site": "O7", "mean": -2.09, "tensor": [[-3.04, -1.42, -1.32], [-2.58, -2.1, -1.2], [-0.13, 0.14, -1.15]]}]}, "structure": {"cell": {"a": 9.275, "b": 13.602, "c": 7.417, "beta": 112.25}, "sites": [["Cr", "4e", 0, 0.1335, 0.25], ["P", "8f", 0.0565, 0.3349, 0.0975], ["P", "8f", 0.1364, 0.078, 0.6966], ["O", "4e", 0, 0.3909, 0.25], ["O", "4e", 0, 0.8753, 0.25], ["O", "8f", 0.059, 0.3435, 0.6005], ["O", "8f", 0.1208, 0.0316, 0.1856], ["O", "8f", 0.1122, 0.2326, 0.1805], ["O", "8f", 0.1438, 0.1269, 0.5188], ["O", "8f", 0.2131, 0.3939, 0.123]], "relaxed_in": "r²SCAN+U (U = 1 eV on Cr)", "starting_structure": "a calculated one from the Alexandria database"}, "ground_state": {"method": "r²SCAN+U", "program": "dft", "energy_above_hull_meV_per_atom": 74, "magnetic_order": "ferromagnetic"}, "notes_on_the_results": {"notes": ["Where the gap without exact exchange is narrow or closed, as it is here, HSE06's electronic permittivity can be far off.", "The remaining notes are on the crystal's structure and ground state.", "In our tests on oxides of tetravalent or pentavalent Cr, so narrow a gap in r²SCAN with a U was typically a quarter of HSE06's. So it may be several times too narrow, though the only one that we could set against measurement was too wide."]}, "run_times": {"this_property": ["HSE06 single point (34 atoms, 3×3×3 k-mesh, spin-polarised): 8.5 min on 16 vCPUs (Intel Xeon).", "HSE06 DFPT permittivity and Born charges with their ground state (34 atoms, 3×3×3 k-mesh, spin-polarised): 3.2 h on 32 vCPUs (Intel Xeon).", "Together these used 105 vCPU-hours."]}}